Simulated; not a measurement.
{"formula": "YPd4Zn3", "space_group": "R-3m", "property": "orbital make-up of the electronic states", "method": {"name": "r²SCAN, with Löwdin's projections of the states", "program": "our DFT code", "known_error": "In our tests on 61 crystals, our DFT code and VASP agreed within 0.05 eV on a centre and 1 point on a share nine times in ten, but another choice of orbitals often changes a share by 10 to 60% of itself, and typically moves a centre by 0.1 eV, or by 0.3 for an early metal's d and 0.7 for a metal's p."}, "notes": ["Our DFT code projects the states on free atoms' orbitals, made orthogonal by Löwdin's method, and our own script averages over energy, so counts and shares are approximate.", "A shell's centre is the mean energy of the middle 80% of its filled states, over all its element's atoms, and its marks are the means around their 10% and 90% points. Its count includes its share of the bonds, so a formally empty shell has one too.", "In our tests against measurement (in arXiv:1505.05245 and arXiv:2007.11150), r²SCAN put the d states of Zn and Cd 1.6 to 3.2 eV too high.", "Energies are from the Fermi level, and states are counted down to −12 eV, or −17 for Y 4d and Zn 3d. A shell may have gaps between its marks, so its centre is a mean and needn't be a level. Weight in a distant band can pull a mark far out, and the centre too.", "Densities of states are of both spins, and are converged to about 5%, except beside narrow peaks and in dips. Those at the Fermi level are averaged over about 0.1 eV, so beside a steep edge they take in its tail.", "The d shell of Y is wide enough to take in part of the neighbours' states, so its weight in the filled states and at the Fermi level can be too high."], "caution": "Some of these results are doubtful; see the notes after them.", "values": {"filled_shells": {"Y 4d": {"electrons_per_atom": 2.1, "centre_eV": -2.84, "lower_mark_eV": -5.7, "upper_mark_eV": -0.3}, "Pd 4d": {"electrons_per_atom": 9.5, "centre_eV": -3.29, "lower_mark_eV": -5.0, "upper_mark_eV": -2.1}, "Zn 3d": {"electrons_per_atom": 10.0, "centre_eV": -7.41, "lower_mark_eV": -7.7, "upper_mark_eV": -6.7}}, "states_at_the_fermi_level_per_eV_per_atom": 0.41, "mean_states_per_eV_per_atom_in_ranges_from_the_fermi_level": {"−1.5 to 0 eV": 0.3, "−0.3 to 0 eV": 0.43, "0 to 0.3 eV": 0.41, "0 to 1.5 eV": 0.4}, "shares_at_the_fermi_level_percent": {"Pd 4d": 24, "Y 4d": 19, "Zn 3d": 1, "the rest": 56}, "states_at_the_fermi_level_per_eV_per_atom_of_its_element": {"Y 4d": 0.64, "Pd 4d": 0.2, "Zn 3d": 0.008}}, "structure": {"cell": {"a": 4.373, "c": 23.191}, "sites": [["Y", "3a", 0, 0, 0], ["Pd", "6c", 0, 0, 0.1287], ["Pd", "6c", 0, 0, 0.3935], ["Zn", "3b", 0, 0, 0.5], ["Zn", "6c", 0, 0, 0.2444]], "relaxed_in": "r²SCAN", "starting_structure": "a calculated one from the Alexandria database"}, "ground_state": {"method": "r²SCAN", "program": "our DFT code", "energy_above_hull_meV_per_atom": 62, "magnetic_order": "none"}, "notes_on_the_results": {"notes": ["Within 1.5 eV of the Fermi level the density of states, per eV and atom and averaged over about 0.1 eV, is highest (0.47) at +1.15 eV. Within 1.5 eV of the Fermi level it is lowest (0.20) at −0.80 eV.", "The rest of the states lies in shells that aren't named, such as most elements' outer s, or in no orbital, as between the atoms. At the Fermi level it is so large that the named shells are a poor description. Most metals' empty p shells aren't projected on, so their neighbours' counts and shares take in part of that weight."]}, "run_times": {"this_property": ["Our DFT code, r²SCAN single point with density of states (8 atoms, 10×10×10 k-mesh, 18×18×18 k-mesh for the density of states): 29 s on 16 vCPUs (AMD EPYC)."]}}